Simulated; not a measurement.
{"formula": "Ra2CrF6", "space_group": "Cmce", "property": "magnetocrystalline anisotropy and orbital moments", "method": {"name": "r²SCAN with spin–orbit coupling, in the projected form, by second variation, without the spins' canting", "program": "dft", "known_error": "Our tests hardly cover such a crystal, and so don't give its error. r²SCAN has no unique form for spins that can tilt. On 60 random magnets with small cells, in the DFT code but with older PAW data and coarser k-meshes, the spin–orbit part in its multicollinear form, which we trust less, differed from the projected form's by a median of 21%, and had the other sign for 6."}, "notes": ["These values belong to the calculated collinear order, which may well not be the real one, and another order would have others.", "The anisotropy field is 2K/M, the magnetic hardness is √(K/μ₀M²), and the bound on the energy product is for a coercivity as large as that field.", "With so heavy an element, second variation can be a third off a self-consistent result.", "The anisotropy is for 0 K, and includes the dipolar energy. We haven't tested the orbital moments against measurements.", "An element's sites are numbered as they come in the structure.", "The remaining notes are on the crystal's structure and ground state.", "Nearly all the compounds of Ra from which the hull is built are copies of like elements' compounds, so a missing competing phase is likelier than usual.", "In our tests on five chlorides and bromides, the gap in r²SCAN with a U was up to 1.5 eV too narrow. We have tested no fluoride, whose gap may be several eV too narrow.", "r²SCAN+U can choose the wrong magnetic order, or give one to a crystal that really has none."], "caution": "Some of these results are doubtful; see the notes after them.", "structure": {"cell": {"a": 16.341, "b": 6.031, "c": 6.111}, "sites": [["Ra", "8d", 0.3492, 0, 0], ["Cr", "4a", 0, 0, 0], ["F", "8d", 0.1199, 0, 0], ["F", "8e", 0.25, 0.2482, 0.25], ["F", "8f", 0, 0.2132, 0.6613]], "relaxed_in": "r²SCAN+U (U = 1 eV on Cr)", "starting_structure": "a guess, made by putting other elements into another crystal's structure, with its cell estimated from like compounds, by learned potentials and a fit to DFT's volumes"}, "values": {"anisotropy_constant_MJ_per_m3": 0.23, "anisotropy_energy_meV_per_magnetic_atom": 0.21, "easy_axis": "c", "hard_axis": "a", "direction_is_clear_of_the_known_error": null, "anisotropy_field_T": 1.8, "magnetic_hardness_parameter": 1.73, "bound_on_the_energy_product_kJ_per_m3": 19, "spin_magnetisation_T": 0.31, "orbital_moments_μB": {"spins along c": {"Cr": -0.026}, "spins along b": {"Cr": -0.014}}}, "ground_state": {"method": "r²SCAN+U", "program": "dft", "energy_above_hull_meV_per_atom": 23, "magnetic_order": "ferromagnetic", "kind_of_order_is_decided_in_this_method": false}, "notes_on_the_results": {"notes": ["These values may be far off, even in sign, since it is an insulator whose Cr has 4 of one spin's d orbitals, and none of the other's, over 80% full.", "Spin–orbit coupling is added to the collinear state by second variation. In r²SCAN the spin moments within atomic spheres are Cr 3.05, F3 0.03 μB. This calculation leaves out the U, so its moments and gap differ from the ground state's. Without spin–orbit coupling, and on a rough k-mesh, the gap is about 2.1 eV.", "The easiest direction comes out as c. Spins along b cost 0.214 meV per magnetic atom more, and along a, the hardest, 0.346. The barrier between the first two is K = 0.227 MJ/m³. In our tests on insulators semilocal functionals have missed by as much as this K, so which direction is easiest is in some doubt.", "In meV per magnetic atom, the energy along b less that along c is made of +0.216 from spin–orbit coupling in second variation and −0.003 from the dipolar fields between the atoms (without a sample's shape). Half the change in each element's spin–orbit energy is Ra +0.008, Cr +0.215, F −0.006. That splits what two elements cause together equally between them, and would add up to the first part if second order were exact.", "Orbital moments are means over a site's atoms, projected on orthogonalised (Löwdin) atomic orbitals, in second variation, and positive where parallel to the atom's spin.", "The dipolar part is summed over the spin density of the run without spin–orbit coupling. It leaves out each atom's field on itself, taking an atom to be all the points that lie nearest to it. With touching spheres as the atoms, it would be +0.013 meV per magnetic atom, in place of −0.003.", "In its projected form, r²SCAN sees the spin density only along the direction that is being tested, so a tilt of the spins away from that direction has no exchange field. Symmetry lets the spins cant when they lie along some of these directions. The projected form leaves out the energy of that canting, which can exceed the whole anisotropy, and reverse its sign. Second variation in the multicollinear form, which includes canting but can also give an ion a false anisotropy, above all one of spin ½, would make the whole energy along b less that along c +0.179 meV per magnetic atom, in place of +0.214.", "The finest k-mesh has 288 points, with a smearing of 0.05 eV. The directions are compared by their free energies at that smearing. The PAW data and the cutoff, of 627 eV, are the defaults of the DFT code.", "The remaining notes are on the crystal's structure and ground state.", "The lowest calculated mixture of competing phases rests on the fitted energy of Cr, with which that metal's compounds are usually off by 0.1 eV for each of its atoms, and seldom by over 0.3. Alloys and other metal-rich compounds of Cr are left out in r²SCAN+U, and one of them might lower the mixture.", "The magnetic order is undecided, since the lowest states are too close to rank with confidence."]}, "run_times": {"this_property": ["r²SCAN single point (18 atoms, 36 k-points, spin-polarised): 23 s on 4 vCPUs (Intel Xeon).", "NumPy and SciPy, dipolar sum over the spin density: 21 s on 4 vCPUs (Intel Xeon).", "r²SCAN single point with force-theorem magnetic anisotropy, continued from the converged state, 3 runs (18 atoms, 36 k-points, spin-polarised): from 62 s to 3.5 min (288-point k-mesh for the non-self-consistent bands) on 4 vCPUs (Intel Xeon), summing to 7.5 min.", "Together these used 33 vCPU-minutes."]}}